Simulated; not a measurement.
{"formula": "SrAg5F8", "space_group": "I-4m2", "property": "magnetic ordering temperature, exchange couplings and magnons", "method": {"name": "r²SCAN fit to collinear orders' energies, with a classical Monte Carlo", "program": "The DFT code and UppASD 6.0.2", "known_error": "Our tests had too few crystals with such spins to give its error."}, "notes": ["These values belong to the calculated collinear order, which may well not be the real one, and another order would have others.", "The couplings are from the energies of collinear orders, with the relaxed crystal held. 6 runs were made, in cells of up to 28 atoms. The k-meshes have 48 points.", "The magnons are from linear spin-wave theory without anisotropy.", "The Curie–Weiss temperature is much rougher than an ordering temperature, and can have the wrong sign where couplings compete.", "A coupling's neighbours are the number of such pairs that an atom of its first site has, on average.", "With the same couplings, quantum spins S would have mean-field and Curie–Weiss temperatures (S + 1)/S times as large as these classical ones.", "An element's sites are numbered as they come in the structure.", "The remaining notes are on the crystal's structure and ground state.", "r²SCAN can choose the wrong magnetic order, or give one to a crystal that really has none."], "caution": "Some of these results are doubtful; see the notes after them.", "structure": {"cell": {"a": 7.262, "c": 7.909}, "sites": [["Ag", "2a", 0, 0, 0], ["Ag", "8i", 0.2609, 0, 0.3591], ["Sr", "2c", 0, 0.5, 0.25], ["F", "8i", 0.1857, 0, 0.6694], ["F", "8i", 0.2999, 0, 0.0279]], "relaxed_in": "r²SCAN", "starting_structure": "a calculated one from the Alexandria database"}, "values": {"neel_temperature_K": 43, "mean_field_temperature_K": 66, "curie_weiss_temperature_K": -38, "model_keeps_the_order": true, "magnon_bandwidth_meV": 38, "fastest_magnon_speed_km_per_s": 24, "slowest_magnon_speed_km_per_s": 11, "mean_spins_with_what_they_induce_μB": {"Ag1": 1.0}, "chief_couplings": [{"pair": "Ag1–Ag1", "distance_Å": 6.48, "neighbours": 8, "spins": "half opposed", "J_meV": 0.54}, {"pair": "Ag1–Ag1", "distance_Å": 7.26, "neighbours": 4, "spins": "opposed", "J_meV": -3.92}, {"pair": "Ag1–Ag1", "distance_Å": 7.91, "neighbours": 2, "spins": "parallel", "J_meV": 0.73}]}, "ground_state": {"method": "r²SCAN", "program": "dft", "energy_above_hull_meV_per_atom": 42, "magnetic_order": "antiferromagnetic"}, "notes_on_the_results": {"notes": ["They are fitted to E = −Σ J e·e over pairs of unit vectors, so a positive J favours parallel spins. There are 3 couplings, out to 7.9 Å, which take in those of longer bonds. They have as many terms as there are energies, so nothing tests the fit. Divalent silver is like divalent copper, for which KCuF₃ came out over four times too warm, and it has hardly been tested here.", "All of one atom's couplings add up to: Ag1 +17.1 meV. In such a sum each counts as positive where it favours this order. In the model, parallel spins lie 14 meV per spin above this order, with the structure held.", "In the model this order is stable against every small turn, so no spiral, canting or other order lies lower.", "The remaining notes are on the crystal's structure and ground state.", "Another structure of this formula, one from Alexandria in space group I-4, lies 10 meV per atom below the crystal.", "Without a U, the gap in r²SCAN of a compound with moments on an open d shell can be several times too narrow."]}, "run_times": {"this_property": ["r²SCAN single point, 4 runs (28 atoms, 48 k-points, spin-polarised): 17 to 29 s each on 16 vCPUs (AMD EPYC), summing to 85 s.", "r²SCAN single point, 2 runs (28 atoms, 48 k-points, spin-polarised): 55 to 65 s each on 4 vCPUs (AMD EPYC).", "UppASD, classical Heisenberg Monte Carlo temperature scan with the model's ground state and spin waves (2 spins and 14 couplings per cell, supercells of some thousands of spins): 26 s on 16 vCPUs (AMD EPYC).", "Together these used 38 vCPU-minutes."]}}